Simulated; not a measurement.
{"series": "Al0.67Sc0.33N with n La on cation sites, in a cell of 48 formula units, as a film at +1% strain", "what_changes": "the number n", "about": "These values are gathered from the members' own records, and the series may have further members that aren't given here. A pair of members is compared in the methods that have both. The methods disagree on it if two put it in opposite orders, each by more than any stated margin, and it's otherwise too close to tell if one is within that margin. Signs are counted likewise. A percentage is null where the mean size is within the margin. Agreement between methods doesn't show that they're right.", "quantities": [{"quantity": "the wurtzite phase's gap, in eV", "methods_and_checks": ["DFT, from structures that the learned potential PET-MAD proposed. Each semilocal functional has its own relaxations, and any other method is a single point on those of r²SCAN+rVV10. A film is a bulk cell, strained from its own composition's stress-free wurtzite phase. The gap counts a defect's level. The nearest checks against measurements follow. The HSE06 gap, against AlScN, AlBN, AlYN and ZnMgO films: 12% off on 13 values (mark 10%); the changes are 39% off; 7 of 8 go the right way. This missed our marks."], "members": [{"member": "n = 0 (Al32Sc16N48)", "r²SCAN+rVV10": 3.45, "r²SCAN": 3.51, "PBEsol": 2.93, "LDA": 2.84, "HSE06": 4.32}, {"member": "n = 4 (Al28Sc16La4N48)", "r²SCAN+rVV10": 2.93, "r²SCAN": 2.96, "PBEsol": 2.48, "LDA": 2.49, "HSE06": 3.76}, {"member": "n = 8 (Al24Sc16La8N48)", "r²SCAN+rVV10": 2.44, "r²SCAN": 2.46, "PBEsol": 2.06, "LDA": 2.08, "HSE06": 3.2}], "agreement": {"margin": 0.03, "all methods": {"on_each_member's_sign": {"agree": 3, "disagree": 0}, "on_each_pair's_order": {"agree": 3, "disagree": 0}}, "r²SCAN against r²SCAN+rVV10": {"on_each_member's_sign": {"agree": 3, "disagree": 0}, "on_each_pair's_order": {"agree": 3, "disagree": 0}, "mean_difference": 0.0367, "mean_absolute_difference_as_percent_of_the_mean_size": 1.2, "mean_absolute_difference_in_changes_between_members_as_percent_of_their_mean_size": 4.0}, "PBEsol against r²SCAN+rVV10": {"on_each_member's_sign": {"agree": 3, "disagree": 0}, "on_each_pair's_order": {"agree": 3, "disagree": 0}, "mean_difference": -0.45, "mean_absolute_difference_as_percent_of_the_mean_size": 15.3, "mean_absolute_difference_in_changes_between_members_as_percent_of_their_mean_size": 13.9}, "LDA against r²SCAN+rVV10": {"on_each_member's_sign": {"agree": 3, "disagree": 0}, "on_each_pair's_order": {"agree": 3, "disagree": 0}, "mean_difference": -0.47, "mean_absolute_difference_as_percent_of_the_mean_size": 16.0, "mean_absolute_difference_in_changes_between_members_as_percent_of_their_mean_size": 24.8}, "HSE06 against r²SCAN+rVV10": {"on_each_member's_sign": {"agree": 3, "disagree": 0}, "on_each_pair's_order": {"agree": 3, "disagree": 0}, "mean_difference": 0.82, "mean_absolute_difference_as_percent_of_the_mean_size": 27.9, "mean_absolute_difference_in_changes_between_members_as_percent_of_their_mean_size": 10.9}}}, {"quantity": "the barrier to uniform reversal by the layered hexagonal structure, in meV per formula unit", "methods_and_checks": ["DFT, from structures that the learned potential PET-MAD proposed. Each semilocal functional has its own relaxations, and any other method is a single point on those of r²SCAN+rVV10. A film is a bulk cell, strained from its own composition's stress-free wurtzite phase. A barrier is its top over the starting state, so it leaves out the larger climb from any lower structure on the way. Barriers have no measured values. The nearest checks against measurements follow, for r²SCAN+rVV10. The steepest slope of a uniform reversal's energy against its polarisation, in stress-free cells, against alloy films' coercive fields: 4.0 times as large on 9 values (mark 50%). This missed our marks. In clamped AlScN it's 6 times. Films switch by nuclei and moving walls. That slope's relative changes, against those of coercive fields: the changes are 39% off; 12 of 14 go the right way. This met our marks."], "members": [{"member": "n = 0 (Al32Sc16N48)", "r²SCAN+rVV10": 166.7, "r²SCAN": 178.9, "PBEsol": 126.6, "LDA": 116.9, "HSE06": 166.0}, {"member": "n = 4 (Al28Sc16La4N48)", "r²SCAN+rVV10": 247.4, "r²SCAN": 253.5, "PBEsol": 205.8, "LDA": 207.4, "HSE06": 244.1}, {"member": "n = 8 (Al24Sc16La8N48)", "r²SCAN+rVV10": 215.7, "r²SCAN": 219.6, "PBEsol": 177.7, "LDA": 177.2, "HSE06": 215.8}], "agreement": {"margin": 2.0, "all methods": {"on_each_member's_sign": {"agree": 3, "disagree": 0}, "on_each_pair's_order": {"agree": 3, "disagree": 0}}, "r²SCAN against r²SCAN+rVV10": {"on_each_member's_sign": {"agree": 3, "disagree": 0}, "on_each_pair's_order": {"agree": 3, "disagree": 0}, "mean_difference": 7.4, "mean_absolute_difference_as_percent_of_the_mean_size": 3.5, "mean_absolute_difference_in_changes_between_members_as_percent_of_their_mean_size": 10.3}, "PBEsol against r²SCAN+rVV10": {"on_each_member's_sign": {"agree": 3, "disagree": 0}, "on_each_pair's_order": {"agree": 3, "disagree": 0}, "mean_difference": -39.9, "mean_absolute_difference_as_percent_of_the_mean_size": 19.0, "mean_absolute_difference_in_changes_between_members_as_percent_of_their_mean_size": 4.5}, "LDA against r²SCAN+rVV10": {"on_each_member's_sign": {"agree": 3, "disagree": 0}, "on_each_pair's_order": {"agree": 3, "disagree": 0}, "mean_difference": -42.8, "mean_absolute_difference_as_percent_of_the_mean_size": 20.4, "mean_absolute_difference_in_changes_between_members_as_percent_of_their_mean_size": 14.0}, "HSE06 against r²SCAN+rVV10": {"on_each_member's_sign": {"agree": 3, "disagree": 0}, "on_each_pair's_order": {"agree": 3, "disagree": 0}, "mean_difference": -1.3, "mean_absolute_difference_as_percent_of_the_mean_size": 0.7, "mean_absolute_difference_in_changes_between_members_as_percent_of_their_mean_size": 4.2}}}, {"quantity": "the barrier on the lowest free path found, in meV per formula unit", "methods_and_checks": ["DFT, from structures that the learned potential PET-MAD proposed. Each semilocal functional has its own relaxations, and any other method is a single point on those of r²SCAN+rVV10. A film is a bulk cell, strained from its own composition's stress-free wurtzite phase. A barrier is its top over the starting state, so it leaves out the larger climb from any lower structure on the way. On a free path the rows of atoms needn't reverse in step, so its barrier depends on the cell's size. The main method is r²SCAN+rVV10. The other methods have only the saddle that is highest in the main one. Barriers have no measured values. The nearest checks against measurements follow, for r²SCAN+rVV10. The steepest slope of a uniform reversal's energy against its polarisation, in stress-free cells, against alloy films' coercive fields: 4.0 times as large on 9 values (mark 50%). This missed our marks. In clamped AlScN it's 6 times. Films switch by nuclei and moving walls. That slope's relative changes, against those of coercive fields: the changes are 39% off; 12 of 14 go the right way. This met our marks."], "members": [{"member": "n = 0 (Al32Sc16N48)", "r²SCAN+rVV10": 55.3, "r²SCAN": 53.8, "PBEsol": 52.2, "LDA": 52.7, "HSE06": 52.5}, {"member": "n = 4 (Al28Sc16La4N48)", "r²SCAN+rVV10": 58.8, "r²SCAN": 55.2, "PBEsol": 57.7, "LDA": 61.2, "HSE06": 54.6}, {"member": "n = 8 (Al24Sc16La8N48)", "r²SCAN+rVV10": 29.7, "r²SCAN": 26.0, "PBEsol": 28.3, "LDA": 29.9, "HSE06": 24.7}], "agreement": {"margin": 2.0, "all methods": {"on_each_member's_sign": {"agree": 3, "disagree": 0}, "on_each_pair's_order": {"agree": 2, "disagree": 0, "too_close_to_tell": 1}}, "r²SCAN against r²SCAN+rVV10": {"on_each_member's_sign": {"agree": 3, "disagree": 0}, "on_each_pair's_order": {"agree": 2, "disagree": 0, "too_close_to_tell": 1}, "mean_difference": -2.93, "mean_absolute_difference_as_percent_of_the_mean_size": 6.1, "mean_absolute_difference_in_changes_between_members_as_percent_of_their_mean_size": 7.6}, "PBEsol against r²SCAN+rVV10": {"on_each_member's_sign": {"agree": 3, "disagree": 0}, "on_each_pair's_order": {"agree": 3, "disagree": 0}, "mean_difference": -1.87, "mean_absolute_difference_as_percent_of_the_mean_size": 3.9, "mean_absolute_difference_in_changes_between_members_as_percent_of_their_mean_size": 6.9}, "LDA against r²SCAN+rVV10": {"on_each_member's_sign": {"agree": 3, "disagree": 0}, "on_each_pair's_order": {"agree": 3, "disagree": 0}, "mean_difference": 0.0, "mean_absolute_difference_as_percent_of_the_mean_size": 3.6, "mean_absolute_difference_in_changes_between_members_as_percent_of_their_mean_size": 17.2}, "HSE06 against r²SCAN+rVV10": {"on_each_member's_sign": {"agree": 3, "disagree": 0}, "on_each_pair's_order": {"agree": 3, "disagree": 0}, "mean_difference": -4.0, "mean_absolute_difference_as_percent_of_the_mean_size": 8.3, "mean_absolute_difference_in_changes_between_members_as_percent_of_their_mean_size": 7.6}}}, {"quantity": "the polarisation that reverses by the layered hexagonal structure, in μC/cm²", "methods_and_checks": ["DFT, from structures that the learned potential PET-MAD proposed. Each semilocal functional has its own relaxations, and any other method is a single point on those of r²SCAN+rVV10. A film is a bulk cell, strained from its own composition's stress-free wurtzite phase. The nearest checks against measurements follow, for r²SCAN+rVV10. The polarisation, against the remanent one of AlScN, AlBN, AlYN, AlGdN, GaScN and ZnMgO films: 7% off on 15 values (mark 10%); the changes are 37% off; 6 of 6 go the right way. This met our marks."], "members": [{"member": "n = 0 (Al32Sc16N48)", "r²SCAN+rVV10": 103.2, "r²SCAN": 104.4, "PBEsol": 100.3, "LDA": 99.8}, {"member": "n = 4 (Al28Sc16La4N48)", "r²SCAN+rVV10": 98.2, "r²SCAN": 98.8, "PBEsol": 96.0, "LDA": 96.4}, {"member": "n = 8 (Al24Sc16La8N48)", "r²SCAN+rVV10": 89.5, "r²SCAN": 89.8, "PBEsol": 87.2, "LDA": 87.8}], "agreement": {"margin": 0.3, "all methods": {"on_each_member's_sign": {"agree": 3, "disagree": 0}, "on_each_pair's_order": {"agree": 3, "disagree": 0}}, "r²SCAN against r²SCAN+rVV10": {"on_each_member's_sign": {"agree": 3, "disagree": 0}, "on_each_pair's_order": {"agree": 3, "disagree": 0}, "mean_difference": 0.7, "mean_absolute_difference_as_percent_of_the_mean_size": 0.7, "mean_absolute_difference_in_changes_between_members_as_percent_of_their_mean_size": 6.6}, "PBEsol against r²SCAN+rVV10": {"on_each_member's_sign": {"agree": 3, "disagree": 0}, "on_each_pair's_order": {"agree": 3, "disagree": 0}, "mean_difference": -2.47, "mean_absolute_difference_as_percent_of_the_mean_size": 2.5, "mean_absolute_difference_in_changes_between_members_as_percent_of_their_mean_size": 5.1}, "LDA against r²SCAN+rVV10": {"on_each_member's_sign": {"agree": 3, "disagree": 0}, "on_each_pair's_order": {"agree": 3, "disagree": 0}, "mean_difference": -2.3, "mean_absolute_difference_as_percent_of_the_mean_size": 2.4, "mean_absolute_difference_in_changes_between_members_as_percent_of_their_mean_size": 12.4}}}]}